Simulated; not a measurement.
{"step": "CH2NHCHC* → CHNHCHC* + H*", "face": "Ni(111)", "about": "Part of a network of reactions for the thermal atomic layer deposition of Ni on itself. The slab was cut from the crystal at rev-vdW-DF2's lattice (a = 3.497 Å), and is 6.1 Å thick, with its lowest 50% of atoms held. It's a magnet in rev-vdW-DF2, with up to 0.7 μB on an atom, and the learned potentials that proposed its structures take no spin. In rev-vdW-DF2's tests of this slab with Cl, CO and an adatom, a finer k-mesh than the energies' moved an energy of adsorption by up to 0.01 eV (0.8%), a wider cell (where the site was the same) by 0.007 eV (0.4%), and more held layers by 0.01 eV (0.6%), where the percentages are of those energies' mean size. r²SCAN+rVV10 makes the clean slab a stronger magnet than rev-vdW-DF2 does (0.81 μB an atom against 0.65), and can stand apart on it: counted from CH₄ and H₂, it puts a C atom 0.48 eV higher, against at most 0.13 on the pure metals without spin.", "method": "Plane-wave PAW DFT in our DFT code. rev-vdW-DF2 made the structures and vibrations, from starts that learned potentials proposed, and r²SCAN+rVV10, optB88-vdW and RPBE are single points on those structures. optB88-vdW is close kin to rev-vdW-DF2, so their agreement shows little, and RPBE has no dispersion, so it binds large fragments too weakly. A star marks what is adsorbed. Each fragment is alone in its cell on a clean face, where a film that grows is crowded and rough. Energies are electronic, with no zero-point energy unless they say so. The slab is Ni64, with its lowest 32 atoms held, in a cell of 0.85 nm² by 22.5 Å, with a dipole correction. Its k-mesh is 2×2 shifted for structures and 3×3 shifted for energies, which are extrapolated from a Gaussian smearing of 0.2 eV. Each energy had a search for lower electronic states. rev-vdW-DF2's also tested for a magnet, and the other methods have spin only where it found one. Wavenumbers are with the slab held still, so by the reduced mass the stretch of a bond to one of its atoms is too low, by up to about half where that atom is much the lighter. Reactants and products are each at their lowest found, and apart, from runs that aren't among those timed here. Atoms count as bonded within 1.22 times the sum of their covalent radii plus 0.1 Å, and hollows of different stacking aren't told apart.", "search": "The learned potential PET-MAD began 18 scans and 40 guesses with the bonds half made, and refined the lowest, which it also tried at 24 other places. Another learned potential climbed from 32 copies of the lowest tops. DFT tried 4 of the lowest paths, and a lower one may exist. Moves between sites and conformers are taken to be faster than the step. One calculator jumped between all these structures, which is the likely cause of any warning on its trajectory's energy.", "known_errors": ["Against 15 barriers of small molecules on Ru, Rh, Ir and NiAl, derived from measurements (three are those of functionals that match molecular beams, one of them RPBE), the mean absolute error was 0.41 eV (46% of the mean size) in rev-vdW-DF2, 0.50 (55%) in r²SCAN+rVV10, 0.35 (39%) in optB88-vdW and 0.16 (18%) in RPBE. On average rev-vdW-DF2 put the 7 from the gas 0.56 eV (77%) too low, the 5 splittings on the surface 0.29 eV (31%) too low and the 3 recombinations 0.28 eV (22%) too high. In rev-vdW-DF2, 29 differences between them of over 0.2 eV (0.87 on average) were 58% off, and 86% had the right sign. So rev-vdW-DF2 missed our pass mark (0.2 eV and 25%, with differences under 50% off and 85% right in sign). RPBE met it. Trends between faces are barely tested. No measured case had a halogen, a precursor or a large ligand, or was on Mo or a silicide.", "A random 162 steps were searched again on PET-MAD alone, about three times as hard and from another seed. In rev-vdW-DF2 its top was over 0.1 eV lower (about 14% of a typical barrier) in 24, and that much higher in 11. Only 10 of the lower ones were converged saddles that lead to the products, and those were at most 0.5 eV lower.", "As a test of the program alone, VASP made r²SCAN+rVV10 single points on the same structures for 1099 steps of smaller fragments without spin. Its barriers differed from our DFT code's by a mean 0.004 eV (0.6% of their mean size), and by at most 0.03."], "outcome": "The top is a saddle that was converged on DFT's forces, with a negative curvature along its mode. DFT relaxations from its two sides gave the structures before and after it. Those could stop at 0.05 eV/Å, so either may be a shelf and no true minimum.", "top_above_the_reactants_eV": {"rev-vdW-DF2": 0.44, "r²SCAN+rVV10": 0.44, "optB88-vdW": 0.53, "RPBE": 0.54, "range": "0.10 eV, 21% of their mean size (0.09 eV without RPBE)"}, "reaction_energy_eV": {"rev-vdW-DF2": -0.26, "r²SCAN+rVV10": -0.3, "optB88-vdW": -0.16, "RPBE": -0.07, "range": "0.23 eV, 116% of their mean size (0.14 eV without RPBE)", "signs": "agree"}, "rates": {"about": "By transition-state theory, at kT/h over the highest in free energy of the top and the two sides, with no tunnelling, diffusion or count of equivalent paths. Where two fragments meet, a constant is per site, and is to be multiplied by both coverages. The adsorbate's atoms vibrate harmonically on a rigid slab, with imaginary modes and those under 50 cm⁻¹ raised to that, which understates the entropy of what is loosely bound.", "°C": [200, 300, 400], "forward": {"rev-vdW-DF2_zero_point_change_to_the_top_eV": -0.16, "rev-vdW-DF2_prefactor_over_the_top_at_300_°C_per_s": "6.0e+12", "log10_rate_constant_per_s": {"rev-vdW-DF2": [9.6, 10.2, 10.7], "r²SCAN+rVV10": [9.6, 10.2, 10.7], "optB88-vdW": [8.7, 9.4, 10.0], "RPBE": [8.6, 9.4, 9.9], "range": [1.0, 0.8, 0.8], "range_without_RPBE": [0.9, 0.8, 0.7]}}, "backward": {"rev-vdW-DF2_zero_point_change_to_the_top_eV": -0.02, "rev-vdW-DF2_prefactor_over_the_top_at_300_°C_per_s": "2.0e+13", "log10_rate_constant_per_s": {"rev-vdW-DF2": [6.0, 7.3, 8.3], "r²SCAN+rVV10": [5.5, 6.9, 7.9], "optB88-vdW": [6.0, 7.4, 8.3], "RPBE": [6.9, 8.1, 8.9], "range": [1.4, 1.2, 1.0], "range_without_RPBE": [0.5, 0.5, 0.4]}}}, "in_rev-vdW-DF2": {"apart": {"CH2NHCHC*": "C to 3 Ni; C to 1 Ni", "CHNHCHC*": "C to 3 Ni; C to 1 Ni; C to 2 Ni", "H*": "H to 3 Ni"}, "along_the_path": {"before": {"eV_against_the_top_on_the_structures_mesh": -0.24, "parting_C6–H7_Å": 1.16, "bonded": "C to 3 Ni; C to 2 Ni; H to 1 Ni"}, "top": {"eV_against_the_top_on_the_structures_mesh": 0.0, "parting_C6–H7_Å": 1.57, "bonded": "C to 3 Ni; C to 2 Ni; H to 1 Ni"}, "after": {"eV_against_the_top_on_the_structures_mesh": -0.67, "parting_C6–H7_Å": 2.75, "bonded": "C to 3 Ni; C to 2 Ni; H to 3 Ni"}}, "at_the_top": {"bonds_to_the_slab_Å": {"C1–Ni(s)": [1.86, 1.87, 1.87], "C6–Ni(s)": [1.95, 2.06], "H7–Ni(s)": [1.52]}, "own_bonds_Å": {"C1–C2": 1.39, "C2–H3": 1.09, "C2–N4": 1.36, "N4–H5": 1.02, "N4–C6": 1.41, "C6–H8": 1.1}, "bader_charge_e": -0.54, "bader_charges_e": {"C1": -0.44, "C2": 0.43, "H3": 0.07, "N4": -1.11, "H5": 0.39, "C6": 0.11, "H7": -0.04, "H8": 0.04}, "work_function_eV": {"clean": 5.33, "with_it": 3.94}, "d_band_centre_of_the_bonded_atoms_when_clean_eV": -1.46, "moment_of_the_cell_μB": {"clean": 41.45, "with_it": 39.27}, "largest_move_of_a_slab_atom_Å": 0.17, "wavenumbers_cm-1": "903i 98 167 203 325 347 392 442 495 524 584 756 771 902 971 1159 1220 1267 1417 1476 1780 2961 3054 3447", "structure_Å": "C1 0.00 0.00 1.21; C2 0.34 0.47 2.47; H3 0.25 -0.15 3.37; N4 0.84 1.72 2.68; H5 1.06 1.96 3.65; C6 1.04 2.73 1.72; H7 -0.37 3.38 1.47; H8 1.40 3.62 2.27; Ni(s) -0.06 -1.52 0.13; Ni(s) -1.34 0.62 0.06; Ni(s) 1.23 0.58 -0.06; Ni(s) -0.05 2.78 0.11; Ni(s) 2.38 2.73 0.16"}}, "run_times": ["a search for a fragment's poses with the learned potential PET-MAD (72 atoms): 685 s on 16 vCPUs (Intel Xeon).", "a search for a step's saddles with the learned potential PET-MAD (72 atoms): 582 s on 16 vCPUs (AMD EPYC).", "rev-vdW-DF2 search for a saddle and its ends in our DFT code, with the learned potential PET-MAD choosing the steps, 2 runs (72 atoms): 414 to 1,184 s each on 16 vCPUs (AMD EPYC).", "rev-vdW-DF2 relaxation of a slab in our DFT code (64 atoms): 78 s on 16 vCPUs (AMD EPYC).", "rev-vdW-DF2 single point on a slab in our DFT code, with a search for lower electronic states, 3 runs (64 to 72 atoms): 145 to 596 s each on 16 vCPUs (AMD EPYC, Intel Xeon).", "r²SCAN+rVV10 single point on a slab in our DFT code, with a search for lower electronic states, 2 runs (64 to 72 atoms): 550 to 645 s each on 16 vCPUs (AMD EPYC, Intel Xeon).", "optB88-vdW single point on a slab in our DFT code, with a search for lower electronic states, 2 runs (64 to 72 atoms): 158 to 492 s each on 16 vCPUs (AMD EPYC, Intel Xeon).", "RPBE single point on a slab in our DFT code, with a search for lower electronic states, 2 runs (64 to 72 atoms): 152 to 316 s each on 16 vCPUs (AMD EPYC, Intel Xeon).", "searches for saddles and their ends with a learned potential, and not DFT (72 atoms): 12 s on one shared H100.", "rev-vdW-DF2 force constants of an adsorbate by finite differences in our DFT code, 2 runs (72 atoms): 588 to 904 s each on 16 vCPUs (AMD EPYC, Intel Xeon)."]}